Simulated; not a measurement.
{"formula": "Cu2CdSiSe4", "space_group": "Pmn2_1", "property": "point defect", "of": {"defect": "Cu on Cd's site"}, "method": {"name": "HSE06 supercell at one k-point, with the atoms held where r²SCAN left them after a search in PBEsol, and corrected for its size", "program": "VASP 6.6.1, with our DFT code for the band gap and the permittivities, and pydefect 0.10.1 for the correction", "known_error": "This sort of defect wasn't checked systematically, but donors' levels deeper than 0.1 eV were 0.3 eV from measured ones on average, and anion vacancies' 0.5 eV."}, "notes": ["Charges from +1 to −3 were calculated, in a supercell of 48 atoms whose images lie 9.5 Å apart. There, at one mean-value k-point, away from Γ, VASP relaxed 13 defect structures with PBEsol, and then, with r²SCAN, the best at each charge that the defect held. A relaxation stops, often at its first step in the second functional, once it is predicted to gain under 4 meV more in the first or 8 meV in the second, and that gain is counted. One that runs out of steps may have up to 50 meV left. The size correction (after Kumagai and Oba) uses a static permittivity of 10.0 to 11.0 by axis.", "Where Cu has a partly filled d or f shell, its levels are less sure, since its structures and spins are r²SCAN's, and a hybrid too can misplace such a shell.", "Only the nearest neighbours are listed, so longer bonds may be left out.", "The remaining notes are on the crystal's structure and ground state.", "r²SCAN puts Cu's and Ag's filled d levels too high, so such a compound's gap is typically 0.6 to 1.1 eV too narrow, and can close."], "caution": "Some of these results are doubtful; see the notes after them.", "structure": {"cell": {"a": 8.016, "b": 6.809, "c": 6.569}, "sites": [["Cu", "4b", 0.2521, 0.1755, 0], ["Cd", "2a", 0, 0.6514, 0.0052], ["Si", "2a", 0, 0.3218, 0.5073], ["Se", "2a", 0, 0.2924, 0.1576], ["Se", "2a", 0, 0.6474, 0.6003], ["Se", "4b", 0.2277, 0.1572, 0.635]], "relaxed_in": "r²SCAN", "starting_structure": "a calculated one from the Materials Project"}, "values": {"host_band_gap_eV": 1.57, "stable_charges": [0, -1], "transition_levels": [{"charges": "0/-1", "above_valence_band_eV": null, "below_conduction_band_eV": null}]}, "ground_state": {"method": "r²SCAN", "program": "our DFT code", "energy_above_hull_meV_per_atom": 0, "magnetic_order": "none"}, "notes_on_the_results": {"notes": ["VASP then ran HSE06 on two of the defect's structures and on the perfect cell, with the atoms held. Those are the states that were stable in r²SCAN or might become so, and the hybrid hasn't tested any other charge. The valence-band top is the perfect cell's highest level, moved by r²SCAN's step from its k-point to the true top, and the gap of 1.6 eV is HSE06's by our DFT code.", "A carrier that is widely spread in r²SCAN isn't shown to be localised in the hybrid. In so small a cell its exchange with itself and the size correction then make its level too deep, so that isn't settled. In our tests such acceptors came out 0.15 to 0.35 eV deeper than measured.", "As the Fermi level rises through the gap, the defect's charge goes from 0 to −1. (0/−1) isn't settled, and came out 0.23 eV above the valence-band top and 1.33 eV below the conduction-band bottom. No positive state was found to be stable in the gap.", "Counting from the valence-band top, the study from r²SCAN's energies, in the same gap, has (0/−1) shallow, about 0.068 eV from the valence-band top by a hydrogen-like model.", "At a charge of −1, it has 4 Se at 2.43 to 2.49 Å, where Cd had 4 Se at 2.64 to 2.68 Å. At a charge of 0, with one unpaired electron and 31% of the atoms' spin on one Cu and one Se, it has 4 Se at 2.43 to 2.48 Å, where Cd had 4 Se at 2.64 to 2.68 Å."]}, "run_times": {"this_property": ["Our DFT code, r²SCAN single point (16 atoms, 36 k-points): 22 s on 4 vCPUs (AMD EPYC).", "Our DFT code, HSE06 single point with band energies (16 atoms, 54 k-points, bands at 1 k-point): 3.5 min on 16 vCPUs (AMD EPYC).", "Our DFT code, r²SCAN single point with band energies (16 atoms, 54 k-points, bands at 4 k-points): 33 s on 4 vCPUs (AMD EPYC).", "Our DFT code, r²SCAN DFPT Γ-point phonons, permittivity and Born charges with their ground state (16 atoms, 120 k-points, further k-points of its own for the field's response): 5.0 min on 16 vCPUs (AMD EPYC).", "pydefect, finite-size charge corrections, 16 runs: 2 to 3 s each on 4 vCPUs, summing to 34 s.", "Its runs, timed or not, include those on the perfect crystal, and the semilocal search for the defect's structures."]}}